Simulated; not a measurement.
{"formula": "SrZn5", "space_group": "Pnma", "property": "relaxed structure and formation energy", "method": {"name": "r²SCAN", "program": "dft", "known_error": "On alloys and other crystals with few anions or none in our tests, it missed measured formation enthalpies by 0.05 eV per atom and volumes by 1.5% on average. Its competing phases and elements may have used one too. Put on one zero, their energies agreed within 0.13 meV per atom in nine of ten, but about one magnetic run in fifty ended in another state."}, "notes": ["A learned potential took the relaxation's first steps, and DFT finished it. No distortion of lower symmetry was looked for, except any that an order of spins or orbitals brings, so the crystal may be unstable against one.", "The hull is built from a list of measured and predicted phases of these elements, in the same method. Most of those were relaxed by a learned potential and then loosely by DFT, which in a few left the potential's cell as it was.", "The states at the Fermi level are averaged over about 0.1 eV.", "A label such as Zn1 counts that element's sites, in the structure's order.", "The formation energy is relative to fcc Sr (ferromagnetic in r²SCAN, unlike the real metal; the moments lower it by about 8 meV per atom) and hcp Zn."], "values": {"formation_energy_eV_per_atom": -0.26, "energy_above_hull_meV_per_atom": 0, "cohesive_energy_eV_per_atom": 1.79, "band_gap_eV": 0.0, "states_at_fermi_level_per_eV_per_atom": 0.39, "unenhanced_sommerfeld_coefficient_mJ_per_K2_per_mol_of_atoms": 0.91, "density_g_per_cm3": 6.13, "volume_Å3_per_atom": 18.72, "magnetic_order": "none", "dimensions_of_bonding": 3, "is_polar": false, "nearest_neighbours_Å": {"Zn–Zn": 2.53, "Sr–Zn": 3.28}, "neighbours": {"Sr": "19 Zn at 3.28 to 3.91 Å and 2 Sr at 3.95 Å", "Zn1": "8 Zn at 2.54 to 2.91 Å and 3 Sr (1 at 3.29 and 2 at 3.31 Å)", "Zn2": "7 Zn at 2.53 to 2.91 Å and 4 Sr (2 at 3.28, 1 at 3.34 and 1 at 3.89 Å)", "Zn3": "7 Zn at 2.53 to 2.93 Å and 4 Sr (2 at 3.28, 1 at 3.32 and 1 at 3.91 Å) [1 more Zn at 3.90 Å]", "Zn4": "8 Zn at 2.53 to 2.67 Å and 4 Sr (1 at 3.58, 1 at 3.60 and 2 at 3.69 Å)"}, "lowest_mixture_of_other_formulas": [{"formula": "SrZn4", "space_group": "I4/mmm", "share_of_atoms": 0.738, "formation_energy_eV_per_atom": -0.239, "structure_is_from": "OQMD"}, {"formula": "Sr4Zn51", "space_group": "R-3", "share_of_atoms": 0.262, "formation_energy_eV_per_atom": -0.219, "structure_is_from": "the Materials Project"}], "energy_above_that_mixture_meV_per_atom": -26}, "measured": ["Measured at an unlisted temperature: a = 13.150 Å, b = 5.320 Å and c = 6.720 Å (Baenziger and Conant, Acta Crystallographica 9, 361, 1956; COD 2310336). The relaxed volume is 4.4% smaller. In the measured cell, the relaxed fractional coordinates put every atom within 0.14 Å of its measured place.", "Measured: volume 19.59 Å³/atom (diffraction)."], "structure": {"cell": {"a": 12.963, "b": 5.213, "c": 6.65}, "sites": [["Sr", "4c", 0.089, 0.25, 0.1407], ["Zn", "4c", 0.2877, 0.25, 0.8323], ["Zn", "4c", 0.2923, 0.25, 0.4495], ["Zn", "4c", 0.48, 0.25, 0.9071], ["Zn", "8d", 0.1446, -0.0002, 0.648]], "relaxed_in": "r²SCAN", "before_relaxation": {"source": "a measured one from the Crystallography Open Database", "space_group": "Pnma", "cell": {"a": 13.15, "b": 5.32, "c": 6.72}, "sites": [["Sr", "4c", 0.088, 0.25, 0.144], ["Zn", "4c", 0.285, 0.25, 0.84], ["Zn", "4c", 0.298, 0.25, 0.455], ["Zn", "4c", 0.479, 0.25, 0.899], ["Zn", "8d", 0.155, 0, 0.65]]}}, "notes_on_the_results": {"notes": ["Another structure of this formula, one built by analogy with a form of BaZn₅, in space group Cmcm, lies 1 meV per atom below the crystal, which counts as a tie, and has nearly the same volume.", "The relaxed crystal is itself among the listed phases, one from the Materials Project, and the Materials Project or the COD lists a sample in its space group.", "No lower state came from starting with parallel spins."]}, "run_times": {"relaxation_and_ground_state": ["r²SCAN single point, 2 runs (24 atoms): 28 s (24 k-points, spin-polarised) and 29 s (80 k-points, light settings) on 4 vCPUs (AMD EPYC).", "r²SCAN single point, 3 runs (24 atoms): from 15 s (80 k-points, spin-polarised, light settings) to 23 s (210 k-points) on 16 vCPUs (AMD EPYC), summing to 54 s.", "r²SCAN relaxation (24 atoms, 80 k-points, 5 steps): 21 s on 16 vCPUs (AMD EPYC).", "r²SCAN single point with band energies (24 atoms, 96 k-points, bands at 120 k-points): 33 s on 16 vCPUs (AMD EPYC).", "Together these used 33 vCPU-minutes."]}}